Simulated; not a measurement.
{"material": "amorphous SiO₂/largely crystalline HfO₂ with an oxide layer of 50% Ac and 50% P", "family": "dipole layers between amorphous silica and largely crystalline hafnia", "design": {"dopant": "P", "codopant": "Ac", "share": 50}, "added_cations_1e14_per_cm2": {"Ac": 3.63, "P": 3.63}, "method": "Learned potentials made this structure. NEP89 quenched the two films, and PET-MAD relaxed them, and then, with every mass set to 25 u, melted the middle of the stack at 5000 K, held it at 3200 K for 4.5 ps, cooled it to 1400 K in 9 ps and then to 100 K, and relaxed it. r²SCAN at 500 eV (PAW, Γ point, dipole correction) then relaxed it for up to 12 steps, towards 0.12 eV/Å. Atoms tagged 0 stayed where the potentials put them, and those tagged 2 moved as one body. The undoped stacks' and crystalline oxides' values were calculated beforehand in the DFT code, with the same PAW files. A threshold shift is the vacuum step of a blank, which is the same stack with a layer of HfO₂, less this stack's. In trials with P alone, no chain of bonds joined the silica to the hafnia in 3 of 16 cells. The shift of such a cell is that of two separate faces with the oxide between them, and not of a bonded gate stack.", "check_against_measurements": "This method missed its check: for six elements, differences between mean shifts were 0.32 V off, where 0.25 was allowed and predicting no change gives 0.44. That supports a large change's direction, and not its size. The other quantities are unchecked. No measured shift was compared for Ac. No measured shift was compared for P.", "limits": "There is no silicon channel, gate metal or fixed charge, and the layer was put at the interface by hand. The potentials have no explicit long-range electrostatics. PET-MAD's energies favour large dipoles more than r²SCAN's do, so it probably exaggerates differences between layers. The slab's free faces can set its gap. The melt's height is fixed by an assumed volume for each oxide, which the added thickness mostly repeats.", "note": "This is one small glass. Its step scatters from glass to glass by 0.6 to 1.2 V, depending on the layer, so only the mean of many is a prediction. A state's shares are as the DFT code divides it among the atoms, and another division would give other shares.", "zero_of_the_shifts": "The blank only adds HfO₂ to HfO₂, which should shift nothing, yet its vacuum step lies 0.26 ± 0.05 V from that of the stack with no layer, for an unknown cause. So the zero of these shifts is unsure by about that much, and those from the blank were mostly more negative than the measured ones.", "threshold_shift_of_all_cells_V": {"mean": -0.328, "standard_error": 0.091, "cells": 127, "mean_from_the_stack_with_no_layer": -0.067}, "r2SCAN": {"vacuum_step_hafnia_less_silica_eV": -1.105, "slab_gap_eV": 3.883, "highest_filled_state_shares": {"Si": 0.01, "O": 0.95, "Hf": 0.0, "P": 0.03, "Ac": 0.0}, "lowest_empty_state_shares": {"Si": 0.0, "O": 0.4, "Hf": 0.6, "P": 0.0, "Ac": 0.01}, "threshold_shift_V": -0.807, "largest_force_left_eV_per_angstrom": 0.115, "dopants": {"Ac": {"effective_coordination_number": 5.18, "oxygen_bond_angstrom": 2.515, "share_of_its_oxygens_on_Si": 0.22, "share_of_its_oxygens_on_Hf": 0.39}, "P": {"effective_coordination_number": 3.9, "oxygen_bond_angstrom": 1.541, "share_of_its_oxygens_on_Si": 0.31, "share_of_its_oxygens_on_Hf": 0.19}}, "Si_O_Si_bridges": 44, "oxygens_on_one_Si": 8, "O_O_bonds": 0}, "structure_from_the_learned_potentials": {"cell_angstrom": [10.5, 10.5, 30.0], "elements": "Si Si O O O O Si Si O Si Si Si O O Si O O O O O Si Si Si O Si Si O O Si Si O Si O O O O O Si Si O O O O O O O O O O O Si O Si O O O Si O O O Si O O O O O O O O Si Si O O O O O O O O Hf Hf O Hf Hf O O Hf O O Hf Hf O O O Hf O O O O O O O Hf O O Hf Hf Hf Hf O O Hf Hf O O O Hf Hf O O O O O O Hf O O Hf Hf O O O O Hf O O Hf O O O Hf O Hf O O O P Ac P O O O P P Ac Ac O O Ac O O O O O O O O O", "tags": "010100010111011111010101011000001110111100011011101101011010000110011010122222112222222112211212121211111112222112212221112122121212211111221111111111111111111111111111", "positions_angstrom": [[0.085, 1.847, 6.222], [1.07, 8.137, 9.247], [5.733, 1.923, 8.884], [1.633, 4.031, 11.67], [9.48, 2.924, 5.591], [9.494, 8.159, 6.162], [8.336, 3.964, 6.218], [1.385, 9.257, 12.19], [6.788, 7.422, 5.932], [3.197, 3.621, 11.313], [6.952, 2.067, 10.01], [3.303, 0.649, 12.336], [6.843, 3.628, 5.643], [4.011, 7.218, 11.977], [4.712, 8.466, 11.204], [3.182, 5.881, 13.982], [8.353, 7.362, 12.848], [10.451, 8.777, 12.727], [8.656, 5.58, 6.113], [2.129, 9.706, 15.792], [0.212, 9.227, 6.513], [0.38, 4.556, 12.56], [4.4, 2.756, 8.489], [9.795, 3.788, 9.811], [8.275, 7.118, 6.594], [8.8, 7.251, 9.638], [1.536, 8.767, 10.664], [4.267, 8.167, 5.15], [3.259, 9.254, 5.901], [3.869, 7.798, 8.269], [1.657, 8.867, 5.789], [5.261, 3.991, 5.904], [6.651, 1.406, 14.12], [8.2, 5.961, 10.377], [2.38, 8.696, 13.374], [4.216, 2.88, 5.279], [6.205, 8.504, 11.766], [7.547, 1.041, 12.878], [9.942, 7.357, 13.315], [3.55, 3.405, 9.733], [1.594, 2.156, 5.673], [10.28, 0.24, 6.026], [2.362, 7.375, 8.697], [4.707, 8.121, 9.623], [1.695, 0.353, 12.144], [8.092, 7.309, 8.214], [8.354, 1.581, 9.325], [5.703, 6.037, 13.465], [7.21, 3.615, 10.495], [3.715, 9.208, 7.471], [8.584, 4.447, 10.694], [8.483, 8.576, 10.515], [5.203, 6.975, 5.83], [9.798, 7.226, 14.889], [8.313, 3.641, 7.798], [8.052, 10.003, 12.786], [7.77, 8.644, 11.973], [0.012, 2.103, 7.823], [10.398, 7.058, 9.518], [4.516, 6.73, 7.269], [3.172, 1.799, 5.95], [5.078, 5.465, 5.204], [3.427, 1.845, 7.561], [0.426, 6.165, 12.777], [0.278, 3.57, 13.915], [3.462, 0.288, 5.393], [4.916, 3.97, 7.516], [4.08, 9.964, 11.497], [6.808, 1.289, 11.428], [9.313, 2.744, 8.692], [3.142, 9.504, 14.566], [0.502, 9.185, 8.131], [8.22, 0.835, 19.083], [4.323, 4.261, 23.037], [1.846, 2.505, 24.794], [4.655, 6.01, 24.848], [9.905, 2.503, 24.849], [1.846, 6.008, 24.795], [0.303, 1.142, 18.961], [9.314, 5.952, 19.171], [3.212, 9.507, 23.322], [7.095, 9.509, 24.793], [5.8, 7.756, 24.423], [0.549, 4.253, 24.424], [4.323, 0.758, 23.038], [1.795, 7.758, 22.836], [0.548, 7.754, 24.423], [9.229, 6.062, 17.243], [5.389, 0.715, 19.193], [0.551, 0.754, 24.424], [8.463, 9.506, 23.321], [0.393, 2.518, 21.073], [2.915, 9.52, 21.126], [9.575, 0.755, 23.036], [4.245, 2.51, 19.626], [7.045, 7.754, 22.836], [2.939, 2.436, 21.207], [1.846, 9.506, 24.794], [7.884, 5.997, 20.993], [7.097, 6.009, 24.796], [4.851, 2.923, 17.683], [0.411, 9.575, 20.62], [6.9, 4.129, 20.755], [5.26, 7.437, 19.696], [0.307, 6.001, 20.896], [1.442, 7.718, 20.679], [1.455, 4.293, 20.731], [3.212, 6.01, 23.322], [5.798, 0.756, 24.424], [4.654, 9.506, 24.848], [7.093, 2.506, 24.793], [4.24, 9.456, 19.533], [9.492, 9.549, 19.137], [9.906, 6.004, 24.846], [1.795, 4.257, 22.838], [5.238, 4.608, 19.856], [8.462, 2.504, 23.322], [8.462, 6.005, 23.321], [4.652, 2.51, 24.85], [8.214, 9.573, 21.148], [5.726, 2.429, 20.998], [9.002, 1.9, 13.154], [9.573, 4.252, 23.038], [2.899, 0.798, 19.105], [3.212, 2.509, 23.321], [7.045, 0.756, 22.837], [8.025, 4.016, 19.09], [5.797, 4.258, 24.425], [9.479, 2.546, 19.611], [7.042, 4.258, 22.838], [5.686, 9.532, 20.973], [1.795, 0.759, 22.837], [9.573, 7.756, 23.034], [6.949, 7.908, 20.716], [0.116, 7.602, 19.031], [2.897, 6.014, 21.107], [6.846, 0.709, 20.679], [2.791, 4.106, 19.241], [4.324, 7.758, 23.035], [9.905, 9.504, 24.848], [1.574, 0.799, 20.692], [6.203, 10.162, 16.255], [3.89, 5.971, 19.244], [2.718, 7.73, 19.092], [8.139, 7.96, 19.124], [9.948, 1.842, 15.523], [5.391, 8.892, 16.359], [1.49, 1.253, 16.869], [4.262, 5.979, 12.978], [4.408, 9.006, 17.519], [9.308, 4.39, 12.133], [5.509, 4.051, 15.685], [4.27, 3.962, 16.613], [9.51, 2.746, 14.377], [0.772, 7.633, 16.694], [7.43, 5.985, 15.243], [8.4, 3.657, 14.901], [4.489, 8.714, 15.057], [6.822, 1.896, 16.343], [0.053, 4.214, 19.125], [3.609, 0.437, 13.929], [6.267, 7.664, 16.419], [3.582, 2.172, 11.954], [4.043, 5.364, 17.249], [8.214, 2.466, 21.206], [3.012, 3.271, 16.115], [4.178, 4.761, 11.915], [10.263, 9.635, 17.316]]}, "structure_after_r2SCAN": {"cell_angstrom": [10.5, 10.5, 30.0], "elements": "Si Si O O O O Si Si O Si Si Si O O Si O O O O O Si Si Si O Si Si O O Si Si O Si O O O O O Si Si O O O O O O O O O O O Si O Si O O O Si O O O Si O O O O O O O O Si Si O O O O O O O O Hf Hf O Hf Hf O O Hf O O Hf Hf O O O Hf O O O O O O O Hf O O Hf Hf Hf Hf O O Hf Hf O O O Hf Hf O O O O O O Hf O O Hf Hf O O O O Hf O O Hf O O O Hf O Hf O O O P Ac P O O O P P Ac Ac O O Ac O O O O O O O O O", "tags": "010100010111011111010101011000001110111100011011101101011010000110011010122222112222222112211212121211111112222112212221112122121212211111221111111111111111111111111111", "positions_angstrom": [[0.085, 1.847, 6.222], [1.039, 8.094, 9.224], [5.733, 1.923, 8.884], [1.58, 3.833, 11.694], [9.48, 2.924, 5.591], [9.494, 8.159, 6.162], [8.336, 3.964, 6.218], [1.336, 9.107, 12.211], [6.788, 7.422, 5.932], [3.15, 3.446, 11.342], [6.95, 1.998, 10.006], [3.261, 0.482, 12.393], [6.843, 3.628, 5.643], [4.019, 7.038, 11.875], [4.711, 8.346, 11.205], [3.153, 5.792, 13.931], [8.34, 7.208, 12.824], [10.44, 8.612, 12.823], [8.656, 5.58, 6.113], [2.09, 9.284, 15.745], [0.212, 9.227, 6.513], [0.333, 4.389, 12.578], [4.4, 2.756, 8.489], [9.783, 3.76, 9.832], [8.275, 7.118, 6.594], [8.806, 7.173, 9.628], [1.421, 8.695, 10.663], [4.267, 8.167, 5.15], [3.259, 9.254, 5.901], [3.869, 7.798, 8.269], [1.657, 8.867, 5.789], [5.261, 3.991, 5.904], [6.566, 1.201, 14.064], [8.188, 5.884, 10.347], [2.411, 8.482, 13.269], [4.216, 2.88, 5.279], [6.208, 8.365, 11.746], [7.496, 0.883, 12.84], [9.914, 7.167, 13.33], [3.524, 3.301, 9.754], [1.594, 2.156, 5.673], [10.28, 0.24, 6.026], [2.362, 7.375, 8.697], [4.722, 8.095, 9.604], [1.648, 0.203, 12.208], [8.092, 7.309, 8.214], [8.356, 1.565, 9.294], [5.675, 5.875, 13.395], [7.19, 3.531, 10.533], [3.715, 9.208, 7.471], [8.551, 4.379, 10.72], [8.522, 8.479, 10.533], [5.203, 6.975, 5.83], [9.748, 6.925, 14.883], [8.313, 3.641, 7.798], [8.041, 9.859, 12.783], [7.771, 8.503, 11.975], [0.012, 2.103, 7.823], [10.395, 6.969, 9.425], [4.516, 6.73, 7.269], [3.172, 1.799, 5.95], [5.078, 5.465, 5.204], [3.427, 1.845, 7.561], [0.417, 6.003, 12.751], [0.188, 3.397, 13.916], [3.462, 0.288, 5.393], [4.916, 3.97, 7.516], [4.06, 9.826, 11.532], [6.799, 1.14, 11.369], [9.313, 2.744, 8.692], [3.126, 9.214, 14.528], [0.502, 9.185, 8.131], [8.05, 0.436, 18.998], [4.094, 3.864, 22.951], [1.618, 2.108, 24.709], [4.427, 5.613, 24.763], [9.677, 2.106, 24.763], [1.618, 5.611, 24.71], [0.131, 0.759, 18.894], [9.129, 5.576, 19.1], [2.984, 9.11, 23.236], [6.867, 9.112, 24.707], [5.572, 7.359, 24.337], [0.32, 3.855, 24.338], [4.094, 0.361, 22.952], [1.566, 7.361, 22.75], [0.319, 7.357, 24.337], [9.114, 5.662, 17.195], [5.215, 0.356, 19.099], [0.323, 0.356, 24.339], [8.235, 9.109, 23.236], [0.19, 2.119, 21.016], [2.718, 9.108, 21.043], [9.347, 0.358, 22.951], [4.052, 2.131, 19.545], [6.817, 7.357, 22.75], [2.742, 2.038, 21.123], [1.618, 9.108, 24.709], [7.682, 5.6, 20.921], [6.868, 5.612, 24.71], [4.568, 2.539, 17.576], [0.22, 9.185, 20.539], [6.709, 3.733, 20.658], [5.069, 7.041, 19.626], [0.115, 5.617, 20.842], [1.258, 7.334, 20.589], [1.244, 3.903, 20.654], [2.983, 5.612, 23.236], [5.569, 0.359, 24.338], [4.426, 9.109, 24.763], [6.864, 2.108, 24.708], [4.059, 9.085, 19.434], [9.339, 9.15, 19.018], [9.677, 5.607, 24.761], [1.567, 3.86, 22.753], [5.047, 4.208, 19.766], [8.234, 2.106, 23.237], [8.234, 5.607, 23.236], [4.424, 2.113, 24.764], [8.007, 9.179, 21.08], [5.535, 2.041, 20.908], [8.928, 1.77, 13.068], [9.344, 3.855, 22.952], [2.729, 0.385, 19.039], [2.984, 2.112, 23.236], [6.816, 0.359, 22.752], [7.817, 3.591, 18.996], [5.569, 3.861, 24.339], [9.301, 2.145, 19.541], [6.814, 3.861, 22.753], [5.496, 9.149, 20.86], [1.567, 0.362, 22.751], [9.345, 7.358, 22.949], [6.76, 7.518, 20.622], [-0.068, 7.21, 18.983], [2.699, 5.631, 21.029], [6.663, 0.321, 20.574], [2.586, 3.722, 19.18], [4.095, 7.361, 22.949], [9.677, 9.107, 24.762], [1.375, 0.404, 20.598], [6.224, 9.792, 16.265], [3.711, 5.584, 19.173], [2.529, 7.339, 18.976], [7.954, 7.573, 19.045], [9.939, 1.519, 15.391], [5.349, 8.56, 16.317], [1.397, 0.848, 16.775], [4.237, 5.835, 12.929], [4.31, 8.692, 17.436], [9.243, 4.291, 12.165], [5.359, 3.758, 15.666], [4.07, 3.633, 16.504], [9.45, 2.508, 14.349], [0.792, 7.193, 16.693], [7.397, 5.704, 15.174], [8.341, 3.348, 14.967], [4.508, 8.471, 14.967], [6.684, 1.613, 16.342], [-0.148, 3.827, 19.08], [3.528, 0.22, 13.991], [6.138, 7.284, 16.418], [3.54, 2.0, 11.979], [3.808, 5.008, 17.195], [8.018, 2.073, 21.126], [2.823, 3.007, 15.927], [4.13, 4.584, 11.926], [10.21, 9.237, 17.272]]}, "run_times": ["melt and quench of 2 cells with the learned potential PET-MAD, 64 runs (168 atoms): 2,144 to 7,727 s each on 4 vCPUs (AMD EPYC, Intel Xeon).", "r²SCAN relaxation, 127 runs (168 atoms): 392 to 2,006 s each on 16 vCPUs (AMD EPYC, Intel Xeon).", "HSE06 single point, 4 runs (168 atoms): 931 to 1,715 s each on 16 vCPUs (AMD EPYC, Intel Xeon)."]}